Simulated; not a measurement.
{"formula": "Cs2KAlAs2", "space_group": "Ibam", "property": "relaxed structure and formation energy", "method": {"name": "r²SCAN+rVV10", "program": "dft"}, "notes": ["A learned potential took the relaxation's first steps, and DFT finished it. No distortion of lower symmetry was looked for, except any that an order of spins or orbitals brings, so the crystal may be unstable against one.", "The hull is built from a list of measured and predicted phases of these elements, in the same method. Most of those were relaxed by a learned potential and then loosely by DFT, which in a few left the potential's cell as it was.", "The formation energy is relative to bcc Cs, bcc K, fcc Al and grey As.", "Our list of phases has no other structure of this formula, so none was compared.", "The gap in r²SCAN+rVV10 is typically 20 to 30% too narrow, by our tests."], "structure": {"cell": {"a": 7.573, "b": 15.84, "c": 6.726}, "sites": [["Cs", "8j", 0.2486, 0.3235, 0], ["K", "4a", 0, 0, 0.25], ["Al", "4b", 0.5, 0, 0.25], ["As", "8j", 0.1787, 0.5852, 0]], "relaxed_in": "r²SCAN+rVV10", "before_relaxation": {"source": "a calculated one from the Alexandria database", "space_group": "Ibam", "cell": {"a": 7.837, "b": 16.213, "c": 6.841}, "sites": [["Cs", "8j", 0.2282, 0.3249, 0], ["K", "4a", 0, 0, 0.25], ["Al", "4b", 0.5, 0, 0.25], ["As", "8j", 0.1785, 0.5821, 0]]}}, "values": {"formation_energy_eV_per_atom": -0.705, "energy_above_hull_meV_per_atom": 0, "cohesive_energy_eV_per_atom": 2.76, "band_gap_eV": 1.25, "gap_is_direct": true, "least_direct_gap_eV": 1.25, "density_g_per_cm3": 3.97, "volume_Å3_per_atom": 33.62, "magnetic_order": "none", "dimensions_of_bonding": 3, "is_polar": false, "nearest_neighbours_Å": {"Al–As": 2.55, "K–As": 3.25, "Cs–As": 3.54}, "neighbours": {"Cs": "4 As (1 at 3.54, 2 at 3.70 and 1 at 3.81 Å), 2 Al at 3.77 Å and 2 K at 3.78 Å [1 more As at 4.18 Å]", "K": "4 As at 3.25 Å [KAs₄, with angles of 83, 118 and 131°]", "Al": "4 As at 2.55 Å [AlAs₄ tetrahedron, angles 97 to 116°]", "As": "2 Al at 2.55 Å (83° apart), 2 K at 3.25 Å and 4 Cs (1 at 3.54, 2 at 3.70 and 1 at 3.81 Å)"}, "shortest_distances_of_other_pairs_Å": {"K–K": 3.36, "Al–Al": 3.36, "K–Al": 3.79}, "lowest_mixture_of_other_formulas": [{"formula": "Cs3Al2As3", "space_group": "P2_1/m", "share_of_atoms": 0.508, "formation_energy_eV_per_atom": -0.755, "structure_is_by_analogy": true}, {"formula": "Cs6K3AlAs4", "space_group": "P6_3/mmc", "share_of_atoms": 0.333, "formation_energy_eV_per_atom": -0.612, "structure_is_by_analogy": true}, {"formula": "K6AlAs3", "space_group": "P2_1/m", "share_of_atoms": 0.159, "formation_energy_eV_per_atom": -0.611, "structure_is_by_analogy": true}], "energy_above_that_mixture_meV_per_atom": -21}, "notes_on_the_results": {"notes": ["Through its 4 As, Al shares edges with 2 Al. That count leaves out Cs and K.", "The relaxed crystal is itself among the listed phases, one from Alexandria.", "No moments survive from a start with parallel spins.", "The band gap is direct, at Γ. The valence bands are as high at a point near k = (0, 0.37, 0), to within 0.01 eV. Here k is in the reciprocal axes of the conventional cell."], "on_the_method": {"known_error": "On compounds with a large volume per atom in our tests, it missed measured formation enthalpies by 0.06 eV per atom and volumes by 1.7% on average. Its competing phases and elements may have used any of our builds. Put on one zero, their energies agreed within 0.13 meV per atom in nine of ten, but about one magnetic run in fifty ended in another state."}}, "run_times": {"relaxation_and_ground_state": ["The learned potential PET-MAD, first guess at the structure, which DFT may not use (12 atoms): 10 s on 4 vCPUs (AMD EPYC).", "r²SCAN+rVV10 single point, 2 runs (12 atoms): 9 s (24 k-points, spin-polarised) and 9 s (96 k-points) on 4 vCPUs (AMD EPYC).", "r²SCAN+rVV10 relaxation (12 atoms, 24 k-points, 6 steps): 11 s on 4 vCPUs (AMD EPYC).", "r²SCAN+rVV10 single point with band energies (12 atoms, 32 k-points, bands at 30 k-points): 8 s on 16 vCPUs (Intel Xeon).", "r²SCAN+rVV10 single point with band energies (12 atoms, 32 k-points, bands at 11 k-points): 7 s on 4 vCPUs (AMD EPYC).", "Together these used 5.2 vCPU-minutes."]}}